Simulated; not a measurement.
{"material": "rutile TiO₂ with 2 Sc for Ti and 2 Sb for Ti in 8 formula units, in the lowest arrangement found, stress-free", "wanted": "its energy against competing phases", "series": ["rutile TiO₂ with 2 Sc for Ti in 8 formula units, made neutral, in the lowest arrangement found, stress-free: what makes it neutral changes", "rutile TiO₂ with 2 M for Ti and 2 Sb for Ti in 8 formula units, in the lowest arrangement found, stress-free: M changes", "rutile TiO₂ with 2 Sc for Ti and 2 M for Ti in 8 formula units, in the lowest arrangement found, stress-free: M changes", "rutile TiO₂ with n times 1 Sc for Ti and 1 Sb for Ti, in the lowest arrangement found, stress-free: the share changes"], "method": "Plane-wave PAW DFT in VASP 6.6.1 (a patched build, r10), at 0 K and without spin, in a neutral periodic cell, Ti₄Sc₂Sb₂O₁₆. It has a cutoff of 600 eV, mostly the GW potentials, a correction for Pulay stress, and 16 k-points, moved a quarter of a step off Γ. The learned potential PET-MAD relaxed all 30 distinct arrangements of the added and missing atoms. It then searched for distortions from 204 shaken starts, and PBEsol relaxed its lowest 6 minima and went on from the lowest. The arrangements had two searches, of which the second and longer favoured symmetric ones, and replaced the first only if PBEsol put it 3 meV per formula unit lower. As the cell repeats, its added Sc and Sb atoms form endless sheets of sites under 4.7 Å apart. Each functional relaxed the atoms and the lattice itself, and went on downhill wherever a vibration at Γ was unstable, alone or with a strain, whose stiffness was taken from the learned potential. So only distortions with this cell's period were tried. Each other phase has its own search and relaxations, in a cell and on a k-mesh of its own. The α-PbO₂-type cell had no test of its vibrations in DFT. HSE06's energies are for the r²SCAN+rVV10 structures, as PBEsol's on a fine k-mesh plus the hybrid's change from it on a coarse one.", "definitions": "A formula unit is that of the undoped host, TiO₂, with its share of any added or missing atoms. Energies have no zero-point or thermal part, and no surfaces. A cell's framework is the bonds of the cations on Ti's sites, up to 1.3 times each one's mean length. The cell counts as its phase while it keeps most of the ideal framework's bonds, gains few others, and keeps roughly its shape, so it may be tilted, distorted, or rebuilt around a dopant. Coordinations are Hoppe's effective ones.", "known_errors": ["Against measurements, where the first method is judged by marks that were set beforehand.", "The enthalpy from undoped rutile to anatase, brookite and α-PbO₂-type TiO₂, in r²SCAN+rVV10, PBEsol, the LDA and HSE06: 3 changes are off by 169%, 287%, 240% and 305% of their mean size (mark 50%); the sign is right in 0, 0, 0 and 0 of 3 (mark 100%). That misses.", "Every method here puts undoped anatase, brookite and α-PbO₂-type TiO₂ below rutile, though all three are measured to lie above it.", "In four cases, finer k-meshes moved these energies by up to 1.5 meV per formula unit (6% of that difference), and HSE06's by up to 4 meV (1% of that one).", "A doped cell is one arrangement, and not an average over them. So the arrangement, and the cell's shape, can decide the sign of a change, and of a trend with the share.", "The learned potential slightly favours polar forms. Of the first 135 cells that were searched again from another seed, two ended lower, by 1 and 4 meV per formula unit. "], "the anatase phase's energy over the rutile one's, in meV per formula unit": {"r²SCAN+rVV10": 80.1, "PBEsol": 12.0, "LDA": 44.4, "HSE06": -8.9, "methods_agree_on_the_sign": "no"}, "the α-PbO₂-type phase's energy over the rutile one's, in meV per formula unit": {"r²SCAN+rVV10": -58.3, "PBEsol": -45.2, "LDA": -63.0, "HSE06": -30.3, "methods_agree_on_the_sign": "yes"}, "changes": {"from": "rutile TiO₂, stress-free", "the anatase phase's energy over the rutile one's, in meV per formula unit": {"r²SCAN+rVV10": 84.4, "PBEsol": 74.8, "LDA": 79.0, "HSE06": 82.4, "methods_agree_on_the_sign": "yes"}, "the α-PbO₂-type phase's energy over the rutile one's, in meV per formula unit": {"r²SCAN+rVV10": -31.7, "PBEsol": -22.8, "LDA": -34.5, "HSE06": -24.1, "methods_agree_on_the_sign": "yes"}}, "each_phase_in_r²SCAN+rVV10": {"rutile": {"space_group": "C2/m", "a_b_c_A": [4.659, 4.659, 3.058], "volume_per_formula_unit_A3": 33.18, "mean_bond_A_and_coordination": {"Ti": [1.954, 5.7], "Sc": [2.08, 6.0], "Sb": [1.987, 6.0]}, "framework's_bonds": {"ideal": 48, "lost": 0, "new": 0}, "largest_shift_from_an_ideal_site_A": 0.12, "HSE06_gap_eV": 3.6}, "anatase": {"space_group": "P222_1", "a_b_c_A": [3.846, 3.846, 9.943], "volume_per_formula_unit_A3": 36.76, "mean_bond_A_and_coordination": {"Sc": [2.081, 5.9], "Ti": [1.951, 5.8], "Sb": [1.977, 6.0]}, "framework's_bonds": {"ideal": 48, "lost": 0, "new": 0}, "largest_shift_from_an_ideal_site_A": 0.13, "HSE06_gap_eV": 4.87}, "α-PbO₂-type": {"space_group": "C2/c", "a_b_c_A": [4.661, 5.499, 5.016], "volume_per_formula_unit_A3": 32.1, "mean_bond_A_and_coordination": {"Sc": [2.14, 5.8], "Ti": [1.942, 5.7], "Sb": [1.981, 6.0]}, "framework's_bonds": {"ideal": 48, "lost": 0, "new": 4}, "largest_shift_from_an_ideal_site_A": 0.42, "HSE06_gap_eV": 4.45}}, "notes_on_the_results": {"doubts": ["The α-PbO₂-type cell is partly rebuilt, since its framework has 4 bonds that the ideal phase lacks."]}, "run_times": ["a search with the learned potential PET-MAD, 3 runs (24 atoms): 78 to 116 s each on 16 vCPUs (AMD EPYC, Intel Xeon).", "a search with the learned potential PET-MAD, 3 runs (24 atoms): 90 to 150 s each on 32 vCPUs (Intel Xeon).", "PBEsol relaxation in VASP, 18 runs (24 atoms): 81 to 366 s each on 16 vCPUs (AMD EPYC, Intel Xeon).", "PBEsol forces on displaced atoms in VASP, 6 runs (24 atoms): 1,036 to 1,379 s each on 16 vCPUs (AMD EPYC).", "r²SCAN+rVV10 relaxation in VASP, 3 runs (24 atoms): 382 to 1,262 s each on 16 vCPUs (AMD EPYC, Intel Xeon).", "PBEsol permittivity and Born charges by perturbation theory in VASP, 3 runs (24 atoms): 2,264 to 2,515 s each on 16 vCPUs (AMD EPYC).", "r²SCAN+rVV10 forces on displaced atoms in VASP, 8 runs (24 atoms): 488 to 1,555 s each on 16 vCPUs (AMD EPYC, Intel Xeon).", "r²SCAN+rVV10 relaxation under constant forces in VASP, 2 runs (24 atoms): 685 to 1,745 s each on 16 vCPUs (AMD EPYC).", "r²SCAN+rVV10 levels on a fine mesh in VASP (24 atoms): 983 s on 16 vCPUs (AMD EPYC).", "PBEsol relaxation under constant forces in VASP (24 atoms): 271 s on 16 vCPUs (AMD EPYC).", "PBEsol levels on a fine mesh in VASP, 4 runs (24 atoms): 188 to 442 s each on 16 vCPUs (AMD EPYC, Intel Xeon).", "LDA relaxation in VASP, 3 runs (24 atoms): 80 to 484 s each on 16 vCPUs (AMD EPYC).", "LDA forces on displaced atoms in VASP, 5 runs (24 atoms): 135 to 858 s each on 16 vCPUs (AMD EPYC, Intel Xeon).", "LDA permittivity and Born charges by perturbation theory in VASP (24 atoms): 2,365 s on 16 vCPUs (AMD EPYC).", "LDA relaxation under constant forces in VASP (24 atoms): 335 s on 16 vCPUs (AMD EPYC).", "LDA levels on a fine mesh in VASP (24 atoms): 377 s on 16 vCPUs (AMD EPYC).", "HSE06 single point in VASP, 3 runs (24 atoms): 866 to 924 s each on 32 vCPUs (AMD EPYC).", "dielectric-dependent hybrid single point in VASP (24 atoms): 806 s on 32 vCPUs (AMD EPYC)."]}